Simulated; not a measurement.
{"formula": "Ti3NTe", "space_group": "Cmcm", "property": "Bader charges", "method": {"name": "r²SCAN, with Bader's analysis of the density", "program": "our DFT code", "known_error": "In our tests on over 100 crystals, our DFT code's and VASP's mean charges of an element differed by 0.01 e in the median, and by about 0.3 e at most, in perchlorates, where our DFT code's match a calculation with all the electrons."}, "notes": ["Sites are numbered by element in the order of the structure's list, and are given only where an element's atoms differ by 0.05 e or more.", "A Bader charge is not an oxidation state: in a salt it's usually smaller, and in an alloy it also counts how the atoms share the space.", "Our own script averages the atoms' charges, and gives any maximum of the density on a bond between two like atoms of a non-metal or metalloid to those atoms.", "Electrons between the atoms, as in an electride, count as an atom's unless the density has a maximum there.", "The values leave out spin–orbit coupling."], "caution": "The crystal's structure or ground state is in some doubt; see the notes after the results.", "structure": {"cell": {"a": 3.366, "b": 11.129, "c": 8.025}, "sites": [["Ti", "4c", 0, 0.0379, 0.25], ["Ti", "8f", 0, 0.3861, 0.0495], ["N", "4a", 0, 0, 0], ["Te", "4c", 0, 0.7424, 0.25]], "relaxed_in": "r²SCAN", "starting_structure": "a calculated one from the Alexandria database"}, "values": {"mean_charges_e": {"Ti": 1.16, "N": -1.97, "Te": -1.52}, "charges_of_unlike_sites_e": {"Ti1": 1.2, "Ti2": 1.14}, "mean_basin_volumes_Å3": {"Ti": 11.4, "N": 12.2, "Te": 28.8}}, "ground_state": {"method": "r²SCAN", "program": "our DFT code", "energy_above_hull_meV_per_atom": 120, "magnetic_order": "ferromagnetic", "kind_of_order_is_decided_in_this_method": false}, "notes_on_the_results": {"notes": ["The remaining notes are on the crystal's structure and ground state.", "The magnetic order is undecided, since the lowest states are too close to rank with confidence. DFT often gives a metal weak moments that the real one lacks, so this one's may not be real."]}, "run_times": {"this_property": ["Our DFT code, r²SCAN single point with Bader charges (10 atoms, 600 k-points, spin-polarised): 70 s on 16 vCPUs (Intel Xeon)."]}}